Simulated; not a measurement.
{"material": "amorphous Zn₅₄Ge₂₆W₂₀ oxide", "nominal_atomic_percent": {"Ge": 9.77, "O": 62.41, "W": 7.52, "Zn": 20.3}, "how_its_cells_were_made": "The learned potential PET-MAD-S 1.6 cooled 6 melts of about 99 atoms (starting temperature 3000 to 4000 K) at 66 to 87 K/ps, with its pressure corrected to DFT's, to 45% of their starting temperature, and then to 300 K in a few ps. VASP, in r²SCAN+rVV10 without spin, then relaxed each glass's atoms and volume at 0 K. Springs kept the hot anions from pairing. So fast a quench leaves more disorder than a real glass has, and the composition may really crystallise or unmix.", "cell": "Number 5 of 6. One cell's values scatter about the glass's.", "atoms_in_the_cell": {"Ge": 10, "O": 61, "W": 7, "Zn": 20}, "structure": {"method": "A learned potential's quench, last relaxed in r²SCAN+rVV10 by our DFT code.", "cubic_cell_side_angstrom": 11.052, "positions_angstrom": {"Ge": [[9.61, 2.84, 3.96], [3.15, 7.92, 3.43], [9.01, 5.44, 5.31], [6.93, 9.21, 3.87], [5.11, 6.24, 8.26], [0.11, 6.53, 7.23], [7.39, 8.27, 8.86], [8.98, 9.91, 11.01], [9.64, 10.8, 4.63], [1.24, 3.8, 5.68]], "O": [[10.16, 8.63, 10.74], [8.58, 3.95, 9.41], [8.3, 6.79, 8.94], [3.69, 6.5, 9.27], [7.27, 2.61, 2.84], [3.65, 9.97, 5.65], [1.39, 2.99, 7.24], [7.59, 6.08, 6.11], [1.22, 5.48, 6.19], [4.24, 1.83, 10.07], [8.72, 9.36, 4.15], [4.53, 5.86, 6.69], [9.36, 0.16, 9.86], [1.62, 7.75, 7.1], [6.36, 8.33, 2.53], [8.86, 0.26, 6.13], [0.77, 8.94, 2.26], [4.17, 7.22, 4.58], [9.61, 6.18, 3.83], [6.07, 0.78, 0.87], [10.73, 2.95, 10.61], [6.26, 10.85, 4.1], [7.15, 1.74, 9.33], [8.53, 2.05, 0.5], [2.49, 3.91, 4.53], [8.22, 9.29, 7.75], [8.37, 6.15, 0.59], [1.65, 7.63, 4.35], [0.25, 10.34, 4.57], [10.09, 3.59, 2.45], [10.27, 7.73, 6.21], [5.79, 4.78, 4.08], [6.62, 8.34, 5.34], [2.4, 11.02, 0.93], [6.36, 2.32, 5.65], [1.43, 1.25, 9.66], [0.25, 6.17, 1.51], [3.1, 4.9, 0.25], [6.1, 3.59, 0.31], [7.46, 8.99, 10.49], [8.46, 3.84, 4.81], [4.59, 2.13, 3.44], [2.84, 0.96, 7.37], [10.2, 1.86, 8.25], [2.36, 7.85, 10.81], [5.8, 7.88, 8.3], [1.86, 2.88, 1.48], [2.37, 0.7, 3.64], [3.45, 9.47, 8.52], [0.07, 0.55, 2.01], [0.22, 6.51, 8.98], [9.18, 1.16, 3.65], [5.49, 6.66, 0.21], [3.32, 9.56, 2.92], [5.67, 11.05, 7.37], [3.26, 6.92, 1.97], [6.21, 5.03, 8.83], [0.45, 10.75, 7.42], [9.88, 5.16, 6.85], [11.0, 2.78, 5.03], [8.59, 10.28, 1.57]], "W": [[3.95, 10.59, 7.27], [3.68, 6.56, 0.2], [0.96, 1.34, 7.99], [6.04, 3.04, 4.05], [1.52, 10.64, 2.41], [5.93, 1.98, 10.64], [9.19, 2.33, 9.92]], "Zn": [[10.98, 2.28, 1.34], [5.82, 6.47, 5.21], [7.12, 7.67, 0.99], [2.87, 6.59, 5.93], [2.22, 7.92, 8.87], [7.04, 5.11, 10.61], [2.68, 2.58, 3.23], [2.66, 1.74, 0.08], [9.47, 10.76, 7.92], [8.01, 5.14, 7.9], [8.38, 8.18, 6.12], [9.45, 5.37, 1.96], [9.76, 6.73, 10.17], [1.4, 4.71, 1.26], [0.66, 7.97, 0.6], [0.11, 7.25, 3.34], [7.74, 0.88, 2.0], [4.29, 10.99, 3.9], [6.93, 0.49, 5.97], [0.82, 9.0, 5.82]]}}, "density": {"method": "The volume that VASP's r²SCAN+rVV10 gave after the learned potential's quench.", "known_error": "It was 4% from the measured density (root mean square) in 45 oxide glasses and dense films.", "g_per_cm3": 5.29}, "thermal_conductivity": {"method": "Calculated by the harmonic theory of Allen and Feldman, in r²SCAN+rVV10 without spin, by our plane-wave PAW DFT code. That relaxed the cell's atoms again at its volume, to 0.003 eV/Å, and found its force constants by perturbation theory, at 500 eV and Γ. They were interpolated to 4×4×4 wavevectors, with the long-ranged forces of the Born charges. A mode's diffusivity sums its couplings to the others by the heat flux, and we gave that sum's delta function a Gaussian's standard deviation of 1 meV, which is four spacings of the lower half of the modes. The modes have Bose–Einstein statistics, and the structure is frozen at every temperature. Anharmonicity, the long free paths of sound waves, any electrons' heat and a film's interfaces are left out.", "known_error": "It usually reads low, and it failed its check on films. For about 55 bulk oxide glasses at room temperature, it gave a median 0.8 of the measured value, and 0.65 to 1.1 for eight in ten. About a quarter of those were measured as diffusivities, which we multiplied by our own heat capacities. For 19 oxide and nitride films the median was 0.8 too, but that range was 0.5 to 1.6, and it predicted the changes between one laboratory's films no better than assuming none. In–Zn and In–Ga–Zn oxides read 0.45 to 0.75, and no oxide of Hf or Zr could be checked. Other temperatures are nearly unchecked, and the cold values can be much lower still, as Si₃N₄'s was at 100 K.", "at_300_k_w_per_m_k": 0.545, "along_x_y_and_z_at_300_k_w_per_m_k": [0.557, 0.529, 0.548], "by_temperature_w_per_m_k": {"100 K": 0.344, "150 K": 0.429, "200 K": 0.482, "250 K": 0.518, "300 K": 0.545, "400 K": 0.58, "500 K": 0.6, "600 K": 0.613}}, "dielectric_response": {"method": "Perturbation theory in r²SCAN+rVV10 by our DFT code, on a shifted 2×2×2 mesh, with the ions' part from the harmonic modes at Γ. One soft mode can dominate that part in a cell.", "known_error": "These weren't themselves checked against measurements. In 356 oxide cells both constants were a median 2% above those of a method in VASP, whose static constant erred by about 25% against measured oxides. That one was 1.6 to 1.8 times too high for five of nine films with much La or Zr, and only 0.4 to 0.6 of the four highest measured constants, those of Nb₂O₅, SrTa₂O₆, LaLuO₃ and a bismuth borate.", "electronic_dielectric_constant": 3.46, "static_dielectric_constant": 10.8, "mean_born_charges_e": {"Ge": 3.37, "O": -1.85, "W": 4.92, "Zn": 2.23}}, "run_times": ["r²SCAN+rVV10 relaxation, perturbation theory with a field and Allen–Feldman sums in our DFT code (98 atoms): 385 s on 16 vCPUs (AMD EPYC)."]}